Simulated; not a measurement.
{"formula": "SrZrO3", "space_group": "P4/mbm", "property": "core-level binding energy in X-ray photoemission", "of": {"line": "O 1s"}, "method": {"name": "HSE06 without the valence electrons' spin–orbit coupling, with a core electron taken out of one atom in a supercell of 40 atoms, and the valence electrons relaxed (ΔSCF)", "program": "dft", "known_error": "In our tests without moments, this calculation in HSE06 missed 25 measured lines of B to Ti by 0.45 eV on average, mostly on the low side."}, "notes": ["The hole leaves the supercell charged. The DFT code adds 0.59 eV for its periodic images, with the electrons' permittivity of 4.2 to 4.3 that it gives in r²SCAN.", "Counted from the valence band's top, an energy tells as much of that top as of the atom's charge, and a spectrum that is counted from the Fermi level would lie higher.", "The sites of O are numbered as the structure lists them, and a value without a site is the mean over its atoms.", "The energies are the calculation's own, with no measured line to set their scale. In the supercell, the DFT code's search for a lower state of the electrons was off. Satellites, vibrations and surfaces are left out.", "The remaining notes are on the crystal's structure and ground state.", "The gap in r²SCAN is typically 20 to 30% too narrow, by our tests."], "structure": {"cell": {"a": 5.775, "c": 4.185}, "sites": [["Sr", "2c", 0, 0.5, 0.5], ["Zr", "2a", 0, 0, 0], ["O", "2b", 0, 0, 0.5], ["O", "4g", 0.1941, 0.6941, 0]], "relaxed_in": "r²SCAN", "starting_structure": "a calculated one from the Open Quantum Materials Database"}, "values": {"binding_energy_from_the_valence_band_top_eV": 526.22, "binding_energy_from_the_valence_band_top_by_site_eV": {"O1": 526.37, "O2": 526.15}, "counted_from": "the valence band's top"}, "ground_state": {"method": "r²SCAN", "program": "dft", "energy_above_hull_meV_per_atom": 17, "magnetic_order": "none"}, "notes_on_the_results": {"notes": ["The same calculation in plain r²SCAN gives a mean of 527.61 eV. Part of that difference is the core's own, and alike in all of the element's crystals.", "The remaining notes are on the crystal's structure and ground state.", "The crystal's relaxation began in space group Pmc2_1 with 10 atoms in the primitive cell, and ended within 0.03 Å of the higher symmetry of space group P4/mbm.", "The crystal lies 17 meV per atom above another structure of this formula, a measured one (COD 1528398) in space group Pnma."]}, "run_times": {"this_property": ["HSE06 single point (10 atoms, 32 k-points): 17 s on 16 vCPUs (Intel Xeon).", "r²SCAN DFPT permittivity and Born charges with their ground state (10 atoms, 72 k-points, further k-points of its own for the field's response): 21 s on 16 vCPUs (Intel Xeon).", "pydefect, image-charge correction: 1 s on 4 vCPUs (Intel Xeon).", "HSE06 ΔSCF core-level binding energy from a ground state and a spin-polarised core-hole run, 2 runs (40 atoms, 2×2×2 k-mesh): 8.6 to 8.8 min each on 16 vCPUs (Intel Xeon).", "r²SCAN single point (10 atoms, 32 k-points): 9 s on 4 vCPUs (Intel Xeon).", "r²SCAN ΔSCF core-level binding energy from a ground state and a spin-polarised core-hole run, 2 runs (40 atoms, 2×2×2 k-mesh): 29 to 34 s each on 16 vCPUs (Intel Xeon).", "Together these used 5.1 vCPU-hours."]}}